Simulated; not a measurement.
{"formula": "ZnSiAs2", "space_group": "I-42d", "property": "lattice thermal conductivity", "of": {"temperature_K": 300}, "method": {"name": "the phonons' Boltzmann equation with three-phonon, four-phonon and isotope scattering, and wave-like tunnelling between branches, on forces from r²SCAN", "program": "The DFT code, phono3py 4.13 and FourPhonon 1.3, with our own scripts for the force constants", "known_error": "In our test of r²SCAN near 300 K on 44 crystals that are bonded in three dimensions, it lay typically 13% above single crystals' measured values and 50% above polycrystals', and one in ten was off by a factor of 2."}, "notes": ["The crystal is taken as perfectly ordered, and any mixing of its elements on one kind of site, as in a solid solution, would usually lower the conductivity, and greatly if their masses differ widely.", "The conductivity is a mean over directions, for the perfect lattice as it is at 0 K, whether or not that survives to this temperature.", "The force constants were fitted to the forces in 140 randomly displaced supercells, with Born charges found by perturbation theory with r²SCAN.", "The strongest bonds set the cubic forces' share, which says little of a loosely held atom.", "The carriers' medians are weighted by the heat that each mode carries, and that of the free path needn't be the product of the other two. These medians follow whichever modes still carry the heat, so more scattering can raise them.", "Branches are counted from the lowest at each wavevector.", "The phonons' mesh has 1,210 wavevectors, and a listed mode's share of the heat is that of all its equivalent wavevectors together. The modes nearest Γ also stand for the longer waves that the mesh misses, so their shares, and those of the lowest frequencies, depend on the mesh.", "Tunnelling between branches is in the conductivity, and is left out of the shares of the heat and of the medians. Tunnelling isn't calculated again for any figure in grains, with one isotope or without four-phonon scattering.", "The grains' walls are taken to scatter every phonon.", "Wavevectors q are in the reciprocal axes of the conventional cell.", "The remaining notes are on the crystal's structure and ground state.", "The gap in r²SCAN is typically 20 to 30% too narrow, by our tests."], "structure": {"cell": {"a": 5.606, "c": 10.926}, "sites": [["Zn", "4a", 0, 0, 0], ["Si", "4b", 0, 0, 0.5], ["As", "8d", 0.2628, 0.25, 0.125]], "relaxed_in": "r²SCAN", "starting_structure": "a calculated one from the Materials Project"}, "values": {"conductivity_W_per_m_K": 22, "conductivity_by_axis_W_per_m_K": {"a": 23, "b": 23, "c": 21}, "isotopically_pure_conductivity_W_per_m_K": 23, "conductivity_in_100_nm_grains_W_per_m_K": 7.8, "lattice_thermal_diffusivity_mm2_per_s": 13, "isochoric_heat_capacity_MJ_per_m3_K": 1.74, "heat_carriers": {"median_free_path_nm": 260, "median_speed_km_per_s": 2.8, "median_lifetime_ps": 75, "percent_of_heat_capacity_that_carries_half_the_heat": 0.76}, "frequency_below_which_heat_is_carried_cm-1": {"50%": 50, "90%": 116}, "percent_of_heat_by_frequency_cm-1": {"0 to 20": 5, "20 to 40": 32, "40 to 60": 27, "60 to 80": 17, "80 to 100": 7, "100 to 120": 3, "120 to 140": 2, "140 to 160": 2, "160 to 180": 2, "over 180": 3}, "percent_of_heat_by_branch": {"1": 31, "2": 27, "3": 24, "4": 2, "5": 4, "6": 2, "7 to 24": 11}, "modes_that_carry_the_most_heat": [{"branch": 3, "at": "q = (1/11, 0, 0)", "equivalent_wavevectors": 4, "frequency_cm-1": 28, "speed_km_per_s": 5.1, "lifetime_ps": 330, "percent_of_heat": 5.4}, {"branch": 3, "at": "q = (1/11, 0, 1/5)", "equivalent_wavevectors": 8, "frequency_cm-1": 45, "speed_km_per_s": 5.2, "lifetime_ps": 130, "percent_of_heat": 4.2}, {"branch": 1, "at": "q = (1/11, 0, 1/5)", "equivalent_wavevectors": 8, "frequency_cm-1": 20, "speed_km_per_s": 2.5, "lifetime_ps": 500, "percent_of_heat": 3.6}, {"branch": 3, "at": "q = (0, 0, 1/5)", "equivalent_wavevectors": 2, "frequency_cm-1": 30, "speed_km_per_s": 4.8, "lifetime_ps": 390, "percent_of_heat": 3.4}, {"branch": 2, "at": "q = (1/11, 0, 0)", "equivalent_wavevectors": 4, "frequency_cm-1": 20, "speed_km_per_s": 3.5, "lifetime_ps": 360, "percent_of_heat": 2.8}, {"branch": 1, "at": "q = (1/11, 1/11, 0)", "equivalent_wavevectors": 4, "frequency_cm-1": 20, "speed_km_per_s": 2.6, "lifetime_ps": 580, "percent_of_heat": 2.1}, {"branch": 1, "at": "q = (2/11, 1/11, 1/5)", "equivalent_wavevectors": 16, "frequency_cm-1": 38, "speed_km_per_s": 2.8, "lifetime_ps": 150, "percent_of_heat": 2.1}, {"branch": 3, "at": "q = (1/11, 1/11, 1/5)", "equivalent_wavevectors": 8, "frequency_cm-1": 56, "speed_km_per_s": 5.4, "lifetime_ps": 69, "percent_of_heat": 2.1}], "heat_capacity_weighted_anharmonic_linewidth_percent_of_frequency": 0.46, "cubic_forces_at_classical_thermal_displacements_percent_of_harmonic": 16, "four_phonon_percent_of_heat_carrying_phonons_scattering": 9, "tunnelling_percent_of_conductivity": 1}, "measured": ["Measured: thermal conductivity 14 W/(m K) (298 K).", "Measured: thermal conductivity 0.14 W/(cm K), or 14 W/(m K) (300 K).", "Measured: thermal conductivity 0.14 W/(cm K) (300 K)."], "ground_state": {"method": "r²SCAN", "program": "dft", "energy_above_hull_meV_per_atom": 0, "magnetic_order": "none"}, "notes_on_the_results": {"notes": ["The conductivity would be 11% higher without four-phonon scattering, and 1% lower in the relaxation-time approximation.", "Our own correction for the longest sound waves, which phono3py's mesh samples poorly, gives 14% of the conductivity.", "A separate calculation of its harmonic spectrum, by frozen waves, found no imaginary mode at its own wavevectors."]}, "run_times": {"this_property": ["Drawing of randomly displaced supercells: 1 s on 4 vCPUs (Intel Xeon).", "r²SCAN single point, 54 runs: from 9 s (24 atoms, 32 k-points) to 24 s (40 atoms, 12 k-points) on 16 vCPUs, summing to 12 min.", "r²SCAN single point, 90 runs: from 16 s (24 atoms, 12 k-points) to 85 s (40 atoms, 6 k-points) on 4 vCPUs, summing to 68 min.", "r²SCAN DFPT permittivity and Born charges with their ground state (8 atoms, 147 k-points, 1,560-point k-mesh for the field's response in a reduced basis): 6.4 min on 16 vCPUs (AMD EPYC).", "phono3py and FourPhonon, phonon Boltzmann transport with three-phonon scattering and randomly sampled four-phonon processes, after a fit of force constants to given forces (8 atoms, 1,210 three-phonon q-points): 2.6 min on 16 vCPUs (Intel Xeon).", "Together these used 10 vCPU-hours."]}}